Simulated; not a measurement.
{"formula": "UAl2Si", "space_group": "P4/mmm", "property": "electric field gradients and quadrupole couplings", "method": {"name": "r²SCAN", "program": "dft", "known_error": "In our tests on 74 crystals, none a known magnet or with a U, 83 quadrupole couplings lay typically 10% from the measured ones, but small ones can be far off, and in four salts with nearly degenerate d orbitals Fe's Mössbauer splittings were mostly 1.6 to 3 times too large."}, "notes": ["The gradients are for atoms at rest. Vzz is the tensor's principal value of largest size. A coupling is the size of eQVzz/h, for the isotope's tabulated quadrupole moment Q (Stone, IAEA, INDC(NDS)-0833, 2021).", "Spin–orbit coupling is left out, which can move the gradients at and beside U. In our tests it moved some heavy elements' by next to nothing, and Bi's in Bi₂Se₃ by over half.", "The gradients are those of the magnetic state, whose order, uneven filling of the orbitals or slight distortion can give a site a gradient or an asymmetry that the structure's symmetry forbids. Where it makes a site's atoms differ, the largest is given. An NQR line leaves out the hyperfine field of that order, which would split it.", "The remaining notes are on the crystal's structure and ground state.", "A partly filled 5f shell has several states in r²SCAN, and a calculation can end in one that is up to 0.1 eV per atom above the lowest, with another gap and another ranking of the magnetic orders. In our tests, r²SCAN's volumes for metals with moments on uranium ran from 4% too small to 7% too large.", "DFT can miss strong correlation in the 5f bands of uranium, so the real states at the Fermi level may be quite different.", "r²SCAN can give a metal moments that are too large, or that the real one lacks, and can choose the wrong order."], "caution": "Some of these results are doubtful; see the notes after them.", "values": {"sites": {"U": {"Vzz_1e21_V_per_m2": null}, "Al": {"Vzz_1e21_V_per_m2": 2.69, "asymmetry": 0.72, "Vzz_axis": "at right angles to c", "isotope": "27Al", "quadrupole_coupling_size_MHz": 9.54, "highest_NQR_line_MHz": 2.64}, "Si": {"Vzz_1e21_V_per_m2": 5.62, "asymmetry": 0.0}}}, "structure": {"cell": {"a": 4.121, "c": 4.304}, "sites": [["U", "1a", 0, 0, 0], ["Al", "2e", 0, 0.5, 0.5], ["Si", "1c", 0.5, 0.5, 0]], "relaxed_in": "r²SCAN", "starting_structure": "a calculated one from the Alexandria database"}, "ground_state": {"method": "r²SCAN", "program": "dft", "energy_above_hull_meV_per_atom": 0, "magnetic_order": "antiferromagnetic"}, "notes_on_the_results": {"notes": ["In 10²¹ V/m², Vzz comes out as +11.9 (asymmetry 0.00) at U. That isn't given as a value, since the f shell may be partly filled, and this calculation can't be relied on for which of its orbitals are filled.", "By Löwdin's projections, Al's p orbital along the axis of Vzz holds 0.57 electrons, and the two across it 0.67 each on average. These counts move charge from anions to cations, so they compare only between sites with like neighbours, and to about 0.03 electron. In our tests an imbalance of under 0.2 electron followed the gradient poorly.", "At Si, a coarser mesh of k-points may change the gradient by up to a quarter, or by 0.04 × 10²¹ V/m² where it is small.", "The remaining notes are on the crystal's structure and ground state.", "The ground state's moments on uranium are the spins alone, without the orbital moments that spin–orbit coupling brings. The real moments on uranium, and their order, may be quite different, and in many such metals they vanish."]}, "run_times": {"this_property": ["r²SCAN single point with electric field gradients, 2 runs (8 atoms, spin-polarised): 16 s (11×11×11 k-mesh) and 26 s (14×14×14 k-mesh) on 16 vCPUs (AMD EPYC).", "r²SCAN single point (8 atoms, 600 k-points, spin-polarised): 24 s on 4 vCPUs (AMD EPYC).", "Together these used 13 vCPU-minutes."]}}